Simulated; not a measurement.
{"formula": "BaAl(BO3)F2", "space_group": "P-62c", "property": "point defect", "of": {"defect": "B vacancy"}, "method": {"name": "r²SCAN supercell at one k-point, searched from several starting structures in PBEsol, corrected for its size, and set against HSE06's band edges", "program": "VASP 6.6.1, with our DFT code for the band edges and the permittivity, and pydefect 0.10.1 for the correction", "known_error": "This sort of defect wasn't checked systematically, but donors' levels deeper than 0.1 eV were 0.4 eV from measured ones on average, and anion vacancies' 0.6 eV; formation energies were 0.5 eV off for Schottky and Frenkel pairs, nearly all in halides, and a like calculation of neutral oxygen vacancies was 0.8 eV off."}, "notes": ["Charges from +3 to −3 were calculated, in a supercell of 64 atoms whose images lie 9.8 Å apart. There, at one mean-value k-point, away from Γ, VASP relaxed 37 defect structures with PBEsol, and then, with r²SCAN, the best at each charge that the defect held. A relaxation stops, often at its first step in the second functional, once it is predicted to gain under 4 meV more in the first or 8 meV in the second, and that gain is counted. One that runs out of steps may have up to 50 meV left. The size correction (after Kumagai and Oba) uses a static permittivity of 8.7 to 9.3 by axis.", "Only the nearest neighbours are listed, so longer bonds may be left out.", "The remaining notes are on the crystal's structure and ground state.", "The gap in r²SCAN is typically 20 to 30% too narrow, by our tests."], "caution": "Some of these results are doubtful; see the notes after them.", "values": {"stable_charges": null, "transition_levels": null, "formation_energy_with_fermi_level_at_valence_band_top_eV": null, "formation_energy_with_fermi_level_in_mid_gap_eV": null}, "structure": {"cell": {"a": 4.887, "c": 9.373}, "sites": [["Ba", "2a", 0, 0, 0], ["Al", "2c", "1/3", "2/3", 0.25], ["B", "2d", "2/3", "1/3", 0.25], ["O", "6h", 0.3829, 0.0555, 0.25], ["F", "4f", "1/3", "2/3", 0.0538]], "relaxed_in": "r²SCAN", "starting_structure": "a measured one from the Crystallography Open Database"}, "ground_state": {"method": "r²SCAN", "program": "our DFT code", "energy_above_hull_meV_per_atom": 0, "magnetic_order": "none"}, "notes_on_the_results": {"notes": ["The band edges are HSE06's, by our DFT code, 8.3 eV apart. Aligned by the mean electrostatic potential, HSE06's valence-band top lies 0.91 eV below r²SCAN's, and its conduction-band bottom 0.21 eV above r²SCAN's, whose gap is 7.18 eV with the supercell's settings. Unless it is said below, a deep level stays put while those edges move, so its depth changes by that edge's shift.", "The defect's levels aren't settled, since at a charge of 0 a run didn't finish or didn't settle.", "The study goes on without counting those runs of the defect, so none of the numbers below is settled. As the Fermi level rises through the gap, the defect's charge goes from +2 to +1, then −1, then −2, then −3. (+2/+1) lies 1.84 eV above the valence-band top and 6.47 eV below the conduction-band bottom. (+1/−1) lies 2.92 eV above the valence-band top and 5.39 eV below the conduction-band bottom. It takes more than one electron at once (negative U), and there the charge 0 lies 0.16 eV higher. (−1/−2) lies 4.17 eV above the valence-band top and 4.13 eV below the conduction-band bottom. (−2/−3) lies 4.44 eV above the valence-band top and 3.87 eV below the conduction-band bottom.", "At a charge of −3, its 3 nearest O (at first 1.37 Å away) move about 0.2 Å outwards. At a charge of −2, with one unpaired electron and 92% of the atoms' spin on two O, one Al atom nearby moves 1.0 Å towards the site, and then has 3 O at 1.78 to 1.95 Å and 2 F at 1.80 Å, while one other Al atom moves 0.6 Å towards the site. At a charge of −1, one Al atom nearby moves 1.2 Å towards the site, and then has 3 O at 1.73 to 1.97 Å and 2 F at 1.76 Å, and two O have formed a bond of 1.51 Å. At a charge of +1, one O atom nearby moves 1.4 Å, into the empty site, and then has 2 O at 1.43 to 1.46 Å. At a charge of +2, with one unpaired electron and 95% of the atoms' spin on three O, one O atom nearby moves 1.4 Å, into the empty site, and then has 2 O at 1.33 to 1.36 Å.", "Formation energy, not settled: 3.89 eV with the Fermi level in mid-gap (0.37 eV at the valence-band top and −8.26 eV at the conduction-band bottom), under the conditions of growth that favour the defect most, with a chemical potential, counted from the element at 0 K, of −5.14 eV for B, in equilibrium with O₂ gas at 1000 K and 1 bar, solid BaF₂ from the Materials Project and solid Al₂O₃ from the Materials Project. Under the conditions that favour it least, it costs 5.00 eV more. Where the energy is below zero, the defect would form until it had moved the Fermi level.", "At a charge of −2 the defect can capture a hole from the valence-band top, which frees 4.17 eV. Its luminescence isn't settled, since its levels aren't, so these numbers are only for information. The atoms then move, by 5.7 amu^½ Å in mass-weighted distance, and give 2.49 eV to phonons, so the emission peaks at 1.68 eV. Of that relaxation, 0.60 eV is the correction for the cell's size, mostly for the ions' polarisation beyond it. The motion and its forces are only those within the cell. By the forces that set off that motion, the phonons' mean energy is 24 meV, and so the Huang–Rhys factor is 102. That makes the band 0.58 eV wide at half its height in the cold, and 0.88 eV at 300 K. The two states' parabolas cross 0.29 eV up, which is the classical barrier to capture without light. Any error in HSE06's gap passes into these energies.", "At a charge of 0 at least one starting structure didn't settle, or rearranged the whole cell, and is left out. At a charge of −1 or above, the vacancy's holes can bond the anions around it in many ways. So further starting structures brought those anions together, or moved one towards the empty site. The most promising new structures, if any, were also relaxed in r²SCAN, and count where it finds them clearly lower. A still lower one isn't ruled out.", "The remaining notes are on the crystal's structure and ground state.", "The crystal's relaxation began in space group P-6 with 16 atoms in the primitive cell, and ended within 0.03 Å of the higher symmetry of space group P-62c."]}, "run_times": {"this_property": ["Our DFT code, r²SCAN single point (16 atoms, 75 k-points): 14 s on 4 vCPUs (AMD EPYC).", "Our DFT code, HSE06 single point with band energies (16 atoms, 32 k-points, bands at 2 k-points): 30 s on 16 vCPUs (AMD EPYC).", "Our DFT code, r²SCAN single point with band energies (16 atoms, 108 k-points, bands at 4 k-points): 13 s on 4 vCPUs (AMD EPYC).", "Our DFT code, r²SCAN DFPT Γ-point phonons, permittivity and Born charges with their ground state (16 atoms, 75 k-points, further k-points of its own for the field's response): 26 s on 16 vCPUs (AMD EPYC).", "pydefect, finite-size charge corrections, 41 runs: 2 to 4 s each on 4 vCPUs (AMD EPYC), summing to 95 s.", "Its runs, timed or not, include those on the perfect crystal, and any on an element, but not those behind its hull of competing phases."]}}